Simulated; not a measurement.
{"formula": "SmRhSn", "space_group": "P-62m", "property": "dilute substitutional solute", "of": {"solute": "Bi"}, "method": {"name": "r²SCAN supercell, relaxed in a fixed cell and corrected for its strain", "program": "our DFT code", "known_error": "In pure non-magnetic metals, plain r²SCAN missed 22 measured heats of solution by 0.13 eV on average and up to 0.5, 32 changes of volume by 0.6 Å³ and up to 3.8, with transition metals' the worst, and 18 bindings with a vacancy by 0.07 eV and up to 0.2, and all three heats at saturation were 0.3 to 0.7 eV too high; no compound was checked."}, "notes": ["One atom of Bi took the place of one of Sn or Rh or Sm in a supercell of 54 atoms that repeats every 10.9 Å, and the atoms were relaxed in the fixed cell. Each of four unlike sites was calculated.", "No site between the atoms was calculated. Each cell was relaxed again after the Bi had been pushed 0.3 Å off its place, so that no symmetry could hold it. That gained no more than 0.02 eV. A lower form may still have been missed. Zero-point motion and the entropy of vibrations are left out. The 4f electrons of Sm are held in the core, so their moments are left out, and their number can't change.", "An element's sites are numbered in the order in which the structure lists them.", "The values leave out spin–orbit coupling.", "The remaining notes are on the crystal's structure and ground state.", "Sm is calculated as trivalent, with its 4f electrons held in the core, so their moment and levels are left out. Its PAW file is pslibrary's, regenerated with an added f projector that was set by agreement with VASP.", "The ground state's values with spin–orbit coupling are our DFT code's without it, plus the changes that VASP finds in r²SCAN, since our DFT code can't add it with our PAW files that hold 4f electrons in the core."], "caution": "The crystal's structure or ground state is in some doubt; see the notes after the results.", "structure": {"cell": {"a": 7.551, "c": 3.948}, "sites": [["Sm", "3f", 0.4101, 0, 0], ["Rh", "1a", 0, 0, 0], ["Rh", "2d", "1/3", "2/3", 0.5], ["Sn", "3g", 0.7438, 0, 0.5]], "relaxed_in": "r²SCAN", "starting_structure": "a calculated one from the Materials Project"}, "values": {"replaces": "Sn", "heat_of_solution_from_its_element_eV": -0.99, "chemical_potential_of_the_replaced_atom_for_that_heat_from_its_element_eV": -1.19, "heat_of_solution_at_saturation_eV": 0.07, "change_of_volume_Å3_per_solute_atom": 3.5}, "ground_state": {"method": "r²SCAN", "program": "our DFT code", "energy_above_hull_meV_per_atom": 0, "magnetic_order_without_4f_moments": "none"}, "notes_on_the_results": {"notes": ["Its heat of solution on Sn is −0.99 eV, counted from rhombohedral Bi (space group R-3m), so dissolving it gives off heat. That is for the growth of the host that favours the solute most, with a chemical potential, counted from the element at 0 K, of −1.19 eV for Sn, in equilibrium with solid Sm₂Rh₂Sn from Alexandria. The heat would be −0.38 eV on Rh2, 0.51 eV on Sm and 1.49 eV on Rh1, in the growth that favours each. So those differences needn't be site preferences. The Bi prefers the site of Sn to that of Rh2 by 1.01 eV where the host is grown poorest in Sn, the site of Rh2 to that of Sn by 0.23 eV where it is poorest in Rh, and the site of Sn to that of Rh2 by 0.46 eV where it is poorest in Sm. At saturation the heat on Sn is 0.07 eV, with chemical potentials, counted from the elements at 0 K, of −0.76 eV for Bi and −0.88 eV for Sn, in equilibrium with solid Sm₂Rh₄Sn₃ from OQMD, solid SmBi from the Materials Project and solid SmRh₂ from the Materials Project. That heat depends on how stable solid Sm₂Rh₄Sn₃ really is, for which only a predicted structure was used. The higher the heat at saturation, the less dissolves.", "With the Bi on Sn, relaxing moves the nearest atoms: 4 Rh by 0.05 Å outwards on average; 2 Sm by 0.04 Å outwards. The Bi ends 0.03 Å off the site, and as nearest neighbours has 4 Rh at 2.81 to 2.89 Å and 6 Sm at 3.21 to 3.37 Å. By the cell's stress and the host's bulk modulus, each atom of Bi would swell the crystal by 3.5 Å³, or 16% of a mean atom's volume. This state has no moments, and no run started with one on the solute.", "On Rh2 the Bi would change the volume by +19.8 Å³, and has 3 Sn at 3.08 Å and 6 Sm at 3.19 Å. On Sm it would change the volume by −0.9 Å³, and has 5 Rh at 2.89 to 2.93 Å and 6 Sn at 3.32 to 3.37 Å. On Rh1 it would change the volume by +23.2 Å³, and has 6 Sn at 3.02 Å and 3 Sm at 3.14 Å.", "The remaining notes are on the crystal's structure and ground state.", "Learned potentials relaxed some other structures of this formula and put them higher, and DFT didn't calculate them, so one may still be lower."]}, "run_times": {"this_property": ["Choice of a supercell: 3 s on 16 vCPUs (AMD EPYC).", "Our DFT code, r²SCAN single point, 11 runs: from 39 s (54 atoms, 3×3×3 k-mesh, spin-polarised) to 5.2 min (54 atoms, 175 k-points) on 16 vCPUs, summing to 24 min.", "Our DFT code, r²SCAN relaxation in a fixed cell, 12 runs (54 atoms, 3×3×3 k-mesh): from 41 s (4 steps) to 4.2 min (7 steps) on 16 vCPUs, summing to 25 min.", "Together these used 13 vCPU-hours.", "Its runs, timed or not, include those on the perfect crystal, but not any shared ones behind its elements' energies and its competing phases."]}}